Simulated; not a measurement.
{"formula": "Ba2MgWO6", "space_group": "Fm-3m", "property": "relaxed structure and ground state", "method": {"name": "HSEsol", "program": "dft", "in_general": "The crystal is relaxed with density functional theory in a plane-wave PAW code, using HSEsol, a hybrid of PBEsol with a quarter of exact exchange at short range, with spin. DFT starts from a learned potential's guess (PET-MAD or PET-OMat) where that lies near the starting structure, and from the starting structure too where the guess goes far. A few collinear magnetic orders are tried wherever a moment survives, and the relaxation keeps the starting symmetry unless such an order lowers it. All this is at 0 K, for perfectly ordered crystals, without zero-point energy, spin–orbit coupling, a Hubbard U or long-range dispersion forces. Here r²SCAN relaxes each crystal first and searches its magnetic orders. HSEsol then relaxes it again on a coarser k-mesh, and its energy is corrected to the usual mesh by the change that r²SCAN shows between the two. In HSE06, where we tested it, that leaves an error of about 2 meV per atom in an insulator, and up to 20 in a metal. Where both functionals give a crystal no moments and a gap of over 0.15 eV, and r²SCAN shows that the coarser mesh displaces its structure, that is corrected in the same way.", "caveats": ["HSEsol keeps HSE06's screening length, which HSE06's authors chose partly by its agreement with 13 solids' measured band gaps, and this crystal may have been among them."]}, "values": {"volume_Å3_per_atom": 12.95, "density_g_per_cm3": 7.42, "formation_energy_eV_per_atom": -2.894, "band_gap_eV": 4.41, "least_direct_gap_eV": 4.47, "magnetic_order": "none"}, "structure": {"cell": {"a": 8.032}, "sites": [["Ba", "8c", 0.25, 0.25, 0.25], ["Mg", "4a", 0, 0, 0], ["W", "4b", 0.5, 0.5, 0.5], ["O", "24e", 0.2621, 0, 0]], "relaxed_in": "HSEsol", "starting_structure": "a measured one from the Crystallography Open Database", "before_relaxation": {"space_group": "Fm-3m", "cell": {"a": 8.108}, "sites": [["Ba", "8c", 0.25, 0.25, 0.25], ["Mg", "4a", 0, 0, 0], ["W", "4b", 0.5, 0.5, 0.5], ["O", "24e", 0.262, 0, 0]]}}, "measured": ["Measured at an unlisted temperature: a = 8.108 Å (Day et al., Journal of Solid State Chemistry, 2011; COD 1563080). The relaxed volume is 2.8% smaller. In the measured cell, the relaxed fractional coordinates put every atom within 0.01 Å of its measured place."], "notes_on_the_results": {"notes": ["Relaxed Ba₂MgWO₆: space group Fm-3m, 10 atoms in the primitive cell, 12.95 Å³ per atom, 7.42 g/cm³", "Neighbours: Ba has 12 O at 2.84 Å [BaO₁₂ cuboctahedron]. Mg has 6 O at 2.11 Å [MgO₆ octahedron]. W has 6 O at 1.91 Å [WO₆ octahedron]. O has 1 W at 1.91 Å, 1 Mg at 2.11 Å and 4 Ba at 2.84 Å. The shortest Ba–Mg distance is 3.48 Å and Ba–W 3.48 Å.", "Formation energy: −2.894 eV per atom, from bcc Ba (space group Im-3m), hcp Mg (space group P6_3/mmc), bcc W (space group Im-3m) and O₂ molecules.", "Magnetism: no moments.", "r²SCAN had relaxed the crystal to 13.35 Å³ per atom.", "Band gap (HSEsol): 4.41 eV, indirect, from Γ to X. The least direct gap is 4.47 eV, at X. On this structure r²SCAN's gap is 3.46 eV, and its least direct gap is 3.51 eV."]}, "run_times": {"this_calculation": ["r²SCAN single point, 4 runs (10 atoms): from 2 s (3×3×3 k-mesh) to 9 s (4×4×4 k-mesh, spin-polarised) on 4 vCPUs (AMD EPYC), summing to 18 s.", "r²SCAN relaxation (10 atoms, 4×4×4 k-mesh, 4 steps): 9 s on 4 vCPUs (AMD EPYC).", "HSEsol relaxation (10 atoms, 3×3×3 k-mesh, 4 steps): 16 s on 16 vCPUs (AMD EPYC).", "r²SCAN single point with band energies, 2 runs (10 atoms, 4×4×4 k-mesh): 3 s (bands at 6 k-points) and 4 s (bands at 33 k-points) on 4 vCPUs (AMD EPYC).", "HSEsol single point (10 atoms, 4×4×4 k-mesh): 29 s on 16 vCPUs (AMD EPYC).", "Together these used 14 vCPU-minutes."]}}